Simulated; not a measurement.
{"film": "amorphous In–Ga oxide (In:Ga = 1:2)", "defect": "an oxygen vacancy", "method": "Plane-wave PAW DFT in VASP 6.6.1, with the potentials In_d, Ga_d_GW, Zn, O and H, at 450 eV, in a periodic amorphous cell of about 72 metal atoms, made self-consistent at the one k-point (¼, ¼, ¼). Each run begins with a rough one in PBEsol, which in a charged cell gives a BRMIX warning, as it starts from neutral atoms. Every run is a single point at a structure that r²SCAN relaxed in our DFT code, in a cell that a learned potential had quenched. A defect's structure is a minimum from a search about one site. It needn't be the lowest there, nor its charge the stable one. The cell has one defect for about 100 O, and a uniform background cancels any charge. Its O are matched to the perfect film's by the least movement, which also names any vacant site, and a distance from the defect is from the nearest of that site and its H. r²SCAN and LAK are meta-GGAs, and HSE06 is a screened hybrid. A quadrupole coupling, as NMR sees it, is C_Q = eQV_zz/h, where V_zz is the largest principal value in size of the electric field gradient at the nucleus, with the atoms at rest and no spin. η is that tensor's asymmetry, from 0 to 1, and near 1 the sign of C_Q means little. Q is 2.85783 for ²H, −25.58 for ¹⁷O, 772 for ¹¹⁵In, 107 for ⁷¹Ga and 122 for ⁶⁷Zn, in mb (Pyykkö, Mol. Phys. 116, 1328, 2018), the last good to 8%. The cores are frozen, so their polarisation is left out. The atoms described are any H, any hydroxyl's O, the nearest metal to any H on metal and, where electrons are trapped, the nearby metal or pair of metals whose spheres gain most s electrons in r²SCAN. Beside an H, those must also match the metals that hold the electrons in our DFT code. If that leaves no O or no metal, the most changed one is added, which is that within 4 Å whose 1s level the defect moves most, up or down. In, Ga and Zn count as bonded to O within 2.65, 2.35 and 2.5 Å, and to H within 2.45, 2.2 and 2.25, and H to O within 1.3.", "film's_making": "The film is modelled by 8 cubic, periodic and stoichiometric cells of 180 atoms, with no surface and no hydrogen of their own. A learned potential cooled each from a melt, at 10 K/ps from 1,900 to 700 K, at no pressure. r²SCAN relaxed the cells to zero pressure, though a cube keeps a shear stress of about 1 GPa, and aged them: it put a vacancy (neutral, and +2) or a proton at each O, or a hydride beside each metal atom, relaxed, undid that and relaxed again, and kept any form that was over 0.04 eV lower with no O–O or metal–metal bond. A wider search can still find lower ones. A sputtered or ALD film isn't made so, and its structure may differ.", "known_errors": "Against PySCF's r²SCAN with all electrons in 11 small molecules, the gradients at In, Ga and Zn were on average 10 to 12% too small with the usual potentials, and 2 to 4% with semicore ones, which free the next s and p shells. With either they were about 4% too small at O, and 3% too large at H. In four cells of amorphous InGaZnO₄, semicore potentials raised In's by 10%, Ga's by 9% and Zn's by 4%. No value here is corrected for that. In five defects' cells with the usual potentials, a cutoff of 600 eV or four k-points moved an element's in r²SCAN by under 1% on average. No larger cell was tried, and no second code has repeated a film.", "lab_check": "Against seven measured couplings of Zn, Ga and O in crystalline oxides and hydroxides, r²SCAN's median miss was 20%, which misses our bar of 15%, LAK's 20% and HSE06's 18%. r²SCAN's were 20 to 26% too small at three Ga, 43% at the one Zn, and up to 17% too large at three O. With semicore potentials, which we tried afterwards, its median miss was 18%. We found none at In or H, or in a film.", "series": "Quadrupole couplings: oxygen vacancies in amorphous In–Ga oxide (In:Ga = 1:2)", "cell": {"name": "cell 1, site 152", "atoms_with_no_defect": "In24 Ga48 O108", "side_Å": 13.02, "film's_density_g/cm³": 5.82}, "charge": "0", "metals_about_the_vacant_site_in_the_perfect_film": "InGa2", "atoms_within_4_Å_of_the_defect_or_described_below,_by_their_numbers_in_this_cell,_xyz_in_Å": "the vacant site: 0.00 0.00 0.00; Ga 52: 0.22 0.09 1.42; O 137: -1.52 0.31 0.78; Ga 27: -1.70 0.05 -1.13; In 2: 1.97 0.57 -0.36; O 107: -0.44 -1.18 -1.95; O 94: 1.07 2.56 -0.54; O 124: 0.24 1.83 2.23; O 132: 0.16 -1.27 2.70; O 136: 2.06 0.15 -2.33; O 77: -0.43 -3.10 0.18; O 110: -1.31 1.33 -2.56; Ga 35: -1.00 3.00 1.33; Ga 38: 0.46 -3.04 -1.52; O 91: -2.85 -1.79 -1.12; O 90: -3.41 0.83 -0.88; O 176: -1.75 3.23 -0.34; O 149: 2.26 -2.63 -1.33; Ga 61: -3.26 -0.12 1.76; Ga 42: -2.27 -2.93 0.23; O 159: -2.64 -1.96 1.78; In 7: -0.40 3.24 -1.94; In 13: 0.80 -0.54 -3.72", "nuclei": [{"nucleus": "¹⁷O of atom 90", "is": "the most changed O within 4 Å", "neighbours_(and_how_many_O_each_metal_has)": "Ga at 1.90 Å (5 O), In at 2.04 Å (6 O), In at 2.07 Å (5 O)", "from_the_defect_Å": 3.62, "in_the_perfect_film": "Ga at 2.05 Å (5 O), In at 2.13 Å (4 O), Ga at 2.14 Å (6 O), In at 2.17 Å (6 O)", "moved_from_there_Å": 0.61, "in_the_perfect_film_in_r²SCAN": {"C_Q_MHz": -2.39, "η": 0.7}, "C_Q_MHz": {"r²SCAN": 4.17, "LAK": 3.91, "HSE06": 4.36}, "η": {"r²SCAN": 0.48, "LAK": 0.51, "HSE06": 0.47}}, {"nucleus": "¹¹⁵In of atom 2", "is": "a metal with a share of the trapped electrons", "neighbours": "O at 2.02, 2.12 and 2.19 Å; nearest metal Ga at 2.54 Å", "from_the_defect_Å": 2.08, "in_the_perfect_film": "O at 2.05, 2.05, 2.15, 2.15 and 2.28 Å; nearest metal Ga at 3.02 Å", "moved_from_there_Å": 0.26, "s_electrons_gained_in_r²SCAN": 0.16, "in_the_perfect_film_in_r²SCAN": {"C_Q_MHz": -208, "η": 0.74}, "C_Q_MHz": {"r²SCAN": -473, "LAK": -475, "HSE06": -502}, "η": {"r²SCAN": 0.15, "LAK": 0.15, "HSE06": 0.16}}, {"nucleus": "⁷¹Ga of atom 52", "is": "a metal with a share of the trapped electrons", "neighbours": "O at 1.87, 1.88 and 1.92 Å; nearest metal In at 2.54 Å", "from_the_defect_Å": 1.44, "in_the_perfect_film": "O at 1.81, 1.84, 1.85 and 1.86 Å; nearest metal Ga at 2.93 Å", "moved_from_there_Å": 0.57, "s_electrons_gained_in_r²SCAN": 0.09, "in_the_perfect_film_in_r²SCAN": {"C_Q_MHz": 11.4, "η": 0.29}, "C_Q_MHz": {"r²SCAN": -16.0, "LAK": -17.3, "HSE06": -16.6}, "η": {"r²SCAN": 0.88, "LAK": 0.82, "HSE06": 0.88}}], "other_atoms_within_4_Å": {"columns": "the atom (and its neighbours), its distance from the defect in Å, C_Q in MHz in the perfect film in r²SCAN, the same here in r²SCAN, LAK and HSE06, and η here in r²SCAN", "rows": ["O 137 (Ga3) 1.74 6.11 4.93 4.72 5.09 0.58", "Ga 27 (5 O) 2.04 -11.8 25.2 25.4 25.8 0.66", "O 107 (In2Ga2) 2.32 -3.30 -4.30 -4.20 -4.34 0.45", "O 94 (In2Ga) 2.82 5.00 4.08 3.80 4.29 0.25", "O 124 (Ga3, was InGa2) 2.89 6.06 6.40 6.01 6.63 0.69", "O 132 (In2Ga2, was InGa2) 2.99 4.49 3.18 2.94 3.34 0.46", "O 136 (In2Ga) 3.11 5.22 5.36 4.99 5.61 0.45", "O 77 (InGa2) 3.13 6.53 5.83 5.44 6.05 0.12", "O 110 (In2Ga) 3.17 4.94 5.13 4.86 5.32 0.64", "Ga 35 (4 O) 3.43 15.9 -16.4 -16.7 -17.0 0.44", "Ga 38 (5 O) 3.43 -21.7 -23.0 -23.2 -24.1 0.20", "O 91 (In2Ga2) 3.55 -2.68 -3.48 -3.34 -3.59 0.12", "O 176 (In2Ga) 3.68 5.88 6.41 6.02 6.64 0.64", "O 149 (InGa2) 3.71 -4.42 -4.67 -4.51 -4.79 0.40", "Ga 61 (5 O, was 6 O) 3.71 -14.0 15.8 15.9 16.2 0.90", "Ga 42 (4 O) 3.72 -13.6 14.7 14.8 15.3 0.93", "O 159 (InGa3, was Ga3) 3.74 4.34 2.43 2.29 2.52 0.83", "In 7 (6 O) 3.80 239 -311 -308 -326 0.62", "In 13 (5 O) 3.84 172 -305 -304 -320 0.57"]}, "run_times": ["r²SCAN ground state, with core levels and field gradients, in VASP, 2 runs (179 to 180 atoms): 533 to 574 s each on 16 vCPUs (AMD EPYC, Intel Xeon).", "LAK ground state, with core levels and field gradients, in VASP (179 atoms): 1,027 s on 16 vCPUs (AMD EPYC).", "HSE06 ground state, with core levels and field gradients, in VASP (179 atoms): 3,627 s on 16 vCPUs (AMD EPYC)."]}